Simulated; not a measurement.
{"formula": "BaBiO2Cl", "space_group": "Cmcm", "property": "elastic stiffness", "method": {"name": "r²SCAN, from the stresses under strains of about 1% with the atoms relaxed, at 0 K", "program": "dft", "known_error": "In our tests of r²SCAN on semiconductors and insulators without moments, the bulk modulus was typically 6% from the measured one (167 crystals), and the shear modulus 4%, mostly too high (57)."}, "notes": ["The constants are the independent ones, in Voigt's notation, with x along a and y in the plane of a and b.", "The first three moduli are a polycrystal's, as Hill's means of Reuss's and Voigt's bounds, and they give the sound speeds and the Debye temperature. The hydrostatic bulk modulus is a single crystal's, in the limit of zero pressure. The minimum conductivity is Cahill's estimate of what vibrations alone would carry in the same solid fully disordered, at high temperature, and isn't the crystal's.", "An elastically stable crystal can still have unstable vibrations.", "The values leave out spin–orbit coupling.", "The remaining notes are on the crystal's structure and ground state.", "With spin–orbit coupling a gap in r²SCAN is usually too narrow, so it needn't be nearer the real one than the gap without."], "values": {"bulk_modulus_GPa": 42.3, "shear_modulus_GPa": 20.9, "young_modulus_GPa": 53.8, "poisson_ratio": 0.29, "elastically_stable": true, "elastic_constants_GPa": {"C11": 92.8, "C12": 22.8, "C13": 25.8, "C22": 48.4, "C23": 22.8, "C33": 127, "C44": 19.3, "C55": 17.0, "C66": 12.6}, "density_g_per_cm3": 6.22, "hydrostatic_bulk_modulus_GPa": 38.9, "bulk_modulus_bounds_GPa": [38.9, 45.7], "shear_modulus_bounds_GPa": [18.9, 22.9], "universal_anisotropy_index": 1.2, "bulk_over_shear_modulus": 2.02, "young_moduli_along_x_y_z_GPa": [80.1, 40.5, 114], "linear_compressibilities_along_x_y_z_per_TPa": [5.75, 16.2, 3.8], "longitudinal_sound_speed_km_per_s": 3.36, "transverse_sound_speed_km_per_s": 1.83, "mean_sound_speed_km_per_s": 2.04, "debye_temperature_K": 217, "minimum_lattice_thermal_conductivity_W_per_m_K": 0.5}, "structure": {"cell": {"a": 5.919, "b": 13.066, "c": 5.712}, "sites": [["Ba", "4c", 0, 0.1186, 0.25], ["Bi", "4c", 0, 0.4244, 0.25], ["O", "8e", 0.2743, 0, 0], ["Cl", "4c", 0, 0.7535, 0.25]], "relaxed_in": "r²SCAN", "starting_structure": "a calculated one from the Materials Project"}, "ground_state": {"method": "r²SCAN", "program": "dft", "energy_above_hull_meV_per_atom": 0, "magnetic_order": "none"}, "notes_on_the_results": {"notes": ["The remaining notes are on the crystal's structure and ground state.", "Without spin–orbit coupling, a wide gap in r²SCAN of an oxide of Bi is typically within about 10% of the measured edge of absorption."]}, "run_times": {"this_property": ["r²SCAN relaxation in a fixed cell for the elastic constants, 6 runs (10 atoms, 96 k-points, 5 steps): 9 to 14 s each on 16 vCPUs (AMD EPYC), summing to 74 s.", "r²SCAN relaxation in a fixed cell for the elastic constants (10 atoms, 96 k-points, 3 steps): 17 s on 4 vCPUs (AMD EPYC).", "Together these used 21 vCPU-minutes."]}}